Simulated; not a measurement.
{"formula": "LaEu2Pt3Pb3", "space_group": "Amm2", "property": "Bader charges", "method": {"name": "r²SCAN, with Bader's analysis of the density", "program": "our DFT code", "known_error": "In our tests on over 100 crystals, our DFT code's and VASP's mean charges of an element differed by 0.01 e in the median, and by about 0.3 e at most, in perchlorates, where our DFT code's match a calculation with all the electrons."}, "notes": ["Sites are numbered by element in the order of the structure's list, and are given only where an element's atoms differ by 0.05 e or more.", "A Bader charge is not an oxidation state: in a salt it's usually smaller, and in an alloy it also counts how the atoms share the space.", "Our own script averages the atoms' charges, and gives any maximum of the density on a bond between two like atoms of a non-metal or metalloid to those atoms.", "Electrons between the atoms, as in an electride, count as an atom's unless the density has a maximum there.", "The values leave out spin–orbit coupling.", "The remaining notes are on the crystal's structure and ground state.", "r²SCAN puts Eu's filled 4f levels too high, which narrows the gap of a compound of divalent Eu or closes it, and its volume can be 5% too small.", "r²SCAN can choose the wrong magnetic order in a metal."], "structure": {"cell": {"a": 4.155, "b": 13.52, "c": 7.864}, "sites": [["La", "2a", 0, 0, 0], ["Eu", "4d", 0, 0.2045, 0.3827], ["Pt", "2a", 0, 0, 0.5952], ["Pt", "4e", 0.5, 0.1615, 0.082], ["Pb", "2b", 0.5, 0, 0.3376], ["Pb", "4e", 0.5, 0.1316, 0.7119]], "relaxed_in": "r²SCAN", "starting_structure": "a calculated one from the Open Quantum Materials Database"}, "values": {"mean_charges_e": {"La": 1.54, "Eu": 1.34, "Pt": -1.34, "Pb": -0.06}, "charges_of_unlike_sites_e": {"Pt1": -1.16, "Pt2": -1.44}, "mean_basin_volumes_Å3": {"La": 21.6, "Eu": 19.7, "Pt": 27.3, "Pb": 26.0}}, "ground_state": {"method": "r²SCAN", "program": "our DFT code", "energy_above_hull_meV_per_atom": 0, "magnetic_order": "antiferromagnetic"}, "run_times": {"this_property": ["Our DFT code, r²SCAN single point with Bader charges (18 atoms, 210 k-points, spin-polarised): 2.5 min on 16 vCPUs (Intel Xeon)."]}}